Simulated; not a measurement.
{"formula": "Fe3Pd4Cu2", "space_group": "C2/m", "property": "electric field gradients and quadrupole couplings", "method": {"name": "r²SCAN", "program": "our DFT code", "known_error": "In our tests on 74 crystals, none a known magnet or with a U, 83 quadrupole couplings lay typically 10% from the measured ones, but small ones can be far off, and in four salts with nearly degenerate d orbitals Fe's Mössbauer splittings were mostly 1.6 to 3 times too large."}, "notes": ["The gradients are for atoms at rest. Vzz is the tensor's principal value of largest size. A coupling is the size of eQVzz/h, for the isotope's tabulated quadrupole moment Q (Stone, IAEA, INDC(NDS)-0833, 2021). A site's number counts its element's sites in the structure's order.", "The gradients are those of the magnetic state, whose order, uneven filling of the orbitals or slight distortion can give a site a gradient or an asymmetry that the structure's symmetry forbids. Where it makes a site's atoms differ, the largest is given. An NQR line leaves out the hyperfine field of that order, which would split it.", "The remaining notes are on the crystal's structure and ground state.", "r²SCAN puts the magnetic metals Cr, Fe and Co too low in energy beside many of their compounds, so one that has been made can seem unstable, most of all where that element is among its competing phases.", "r²SCAN can give a metal moments that are too large, or that the real one lacks, and can choose the wrong order."], "caution": "Some of these results are doubtful; see the notes after them.", "structure": {"cell": {"a": 13.736, "b": 2.71, "c": 8.059, "beta": 126.33}, "sites": [["Fe", "2a", 0, 0, 0], ["Fe", "4i", 0.3371, 0, 0.3404], ["Pd", "4i", 0.0082, 0, 0.68], ["Pd", "4i", 0.332, 0, 0.6797], ["Cu", "4i", 0.3245, 0, 0.9931]], "relaxed_in": "r²SCAN", "starting_structure": "a calculated one from the Alexandria database"}, "values": {"sites": {"Fe1": {"Vzz_1e21_V_per_m2": 4.17, "asymmetry": 0.16}, "Fe2": {"Vzz_1e21_V_per_m2": 2.45, "asymmetry": 0.63}, "Pd1": {"Vzz_1e21_V_per_m2": 2.98, "asymmetry": 0.64, "isotope": "105Pd", "quadrupole_coupling_size_MHz": 47.5, "highest_NQR_line_MHz": 13.4}, "Pd2": {"Vzz_1e21_V_per_m2": 2.68, "asymmetry": 0.3, "isotope": "105Pd", "quadrupole_coupling_size_MHz": 42.7, "highest_NQR_line_MHz": 12.6}, "Cu": {"Vzz_1e21_V_per_m2": -1.09, "asymmetry": 0.71, "Vzz_axis": "at 74° to its shortest bond (to Cu)", "isotope": "63Cu", "quadrupole_coupling_size_MHz": 5.8, "highest_NQR_line_MHz": 3.14}}}, "ground_state": {"method": "r²SCAN", "program": "our DFT code", "energy_above_hull_meV_per_atom": 63, "magnetic_order": "ferromagnetic"}, "notes_on_the_results": {"notes": ["By Löwdin's projections, Cu's d orbitals hold 9.76 electrons, and dxy + dx²−y² − (dxz + dyz)/2 − dz² is +0.02, with z along the axis of Vzz. These counts move charge from anions to cations, so they compare only between sites with like neighbours, and to about 0.03 electron. A positive imbalance makes Vzz more positive, but uneven p orbitals, which aren't counted, often outweigh it.", "The gradient at Pd1 and Pd2 is what is left of large parts that cancel. In our repeats of gradients over 0.3 × 10²¹ V/m² that passed our other checks, our DFT code's and VASP's sizes differed by over a quarter at 3 of 36 sites of Pd and 12 of 55 of Pt.", "At Fe1, Fe2, Pd1 and Pd2, a coarser mesh of k-points may change the gradient by up to a quarter, or by 0.04 × 10²¹ V/m² where it is small.", "The remaining notes are on the crystal's structure and ground state.", "The crystal's relaxation moved far from the starting structure."]}, "run_times": {"this_property": ["Our DFT code, r²SCAN single point with electric field gradients, 2 runs (9 atoms, spin-polarised): 79 s (1,536 k-points) and 3.5 min (3,240 k-points) on 16 vCPUs (AMD EPYC).", "Our DFT code, r²SCAN single point (9 atoms, 800 k-points, spin-polarised): 76 s on 16 vCPUs (AMD EPYC).", "Together these used 98 vCPU-minutes."]}}